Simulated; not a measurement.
{"formula": "Cr7C3", "space_group": "Pnma", "property": "vacancy", "of": {"defect": "C vacancy", "charge": 0}, "method": {"name": "r²SCAN supercell, relaxed in a fixed cell", "program": "dft", "known_error": "In 25 pure metals the vacancy's energy was 0.3 eV from the measured one on average and up to 1.1 eV off; no alloy or metallic compound was checked, and of magnetic compounds only two oxides, whose O vacancies were 0.3 and 0.9 eV too high."}, "notes": ["An element's sites are numbered in the order in which the structure lists them.", "The remaining notes are on the crystal's structure and ground state.", "r²SCAN puts the magnetic metals Cr, Fe and Co too low in energy beside many of their compounds, so one that has been made can seem unstable, most of all where that element is among its competing phases.", "r²SCAN can give a metal moments that are too large, or that the real one lacks, and can choose the wrong order."], "caution": "Some of these results are doubtful; see the notes after them.", "values": {"formation_energy_with_its_atom_put_in_its_element_eV": null, "element_as": null, "change_of_net_moment_muB": null}, "structure": {"cell": {"a": 4.501, "b": 6.944, "c": 11.961}, "sites": [["Cr", "4c", 0.0566, 0.25, 0.1235], ["Cr", "4c", 0.2561, 0.25, 0.7027], ["Cr", "4c", 0.2704, 0.25, 0.9141], ["Cr", "8d", 0.0485, 0.0642, 0.3103], ["Cr", "8d", 0.2527, 0.0665, 0.5171], ["C", "4c", 0.4584, 0.25, 0.063], ["C", "8d", 0.035, 0.0319, 0.8486]], "relaxed_in": "r²SCAN", "starting_structure": "a measured one from the Crystallography Open Database"}, "ground_state": {"method": "r²SCAN", "program": "dft", "energy_above_hull_meV_per_atom": 77, "magnetic_order": "antiferromagnetic"}, "notes_on_the_results": {"notes": ["Those differ slightly, which adds to the error of any difference between the runs, and can by itself fail a check.", "Its energy isn't settled. It changes the moments of atoms over 5.0 Å away by up to 1.3 μB, so the supercell has left the crystal's magnetic state. In a supercell of 80 atoms that repeats every 8.3 Å, the calculation gave 1.18 eV for the vacancy on C1, against graphite (space group P6_3/mmc). The vacancy is set against the supercell relaxed without it, which lies 0.06 eV under the undistorted crystal. The cell's net moment changed by 0.97 μB. A lone vacancy's energy in this crystal may be very different, so nothing here counts as a value. A learned potential (PET-OMat) gave DFT its first guess."]}, "run_times": {"this_property": ["The learned potential PET-OMat, relaxations of a supercell with a vacancy (79 atoms, 3 defect positions): 1.9 min on 16 vCPUs (AMD EPYC).", "r²SCAN relaxation in a fixed cell, with its SCF unconverged, 5 runs (79 atoms, 24 k-points, spin-polarised): from 45 min to 3.1 h (3 steps) on 16 vCPUs (AMD EPYC), summing to 8.3 h.", "r²SCAN relaxation in a fixed cell (79 atoms, 24 k-points, spin-polarised, 8 steps): 4.4 h on 32 vCPUs (Intel Xeon).", "r²SCAN relaxation in a fixed cell, out of memory, 2 runs (79 atoms, 24 k-points, spin-polarised): 7 s each on 32 vCPUs (AMD EPYC).", "r²SCAN single point, 2 runs (40 atoms, spin-polarised): 2.2 min (48 k-points) and 11 min (490 k-points) on 16 vCPUs (AMD EPYC).", "r²SCAN single point (79 atoms, 24 k-points, spin-polarised): 8.4 min on 16 vCPUs (AMD EPYC).", "r²SCAN single point, 2 runs (245 k-points, spin-polarised): 15 min (80 atoms) and 22 min (79 atoms) on 32 vCPUs (AMD EPYC).", "r²SCAN relaxation in a fixed cell (80 atoms, 24 k-points, spin-polarised, 15 steps): 22 min on 16 vCPUs (AMD EPYC).", "Together these used 307 vCPU-hours.", "Its runs, timed or not, include those on the perfect crystal, but not any shared ones behind its element's energy."]}}